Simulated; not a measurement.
{"formula": "Ca2CeF8", "space_group": "C2/m", "property": "spin–orbit splittings at the band edges", "method": {"name": "r²SCAN with spin–orbit coupling", "program": "dft", "known_error": "In our tests on 11 semiconductors with no atom heavier than tellurium, r²SCAN's split-off energies were typically 5% under the measured ones (in Carrier and Wei, arXiv:cond-mat/0403409), while its gaps are usually too narrow, and its spin splittings have had only one test against measurement (Sakano et al., arXiv:1205.3005)."}, "notes": ["The bands, and so the gap, were made self-consistent with spin–orbit coupling, with no atom moved.", "The crystal has an inversion, which with time reversal keeps every level twofold, so no band's spins are split.", "Coordinates of k are in the reciprocal axes of the conventional cell.", "The remaining notes are on the crystal's structure and ground state.", "The gap of a halide in r²SCAN is typically 25 to 35% too narrow, by our tests."], "values": {"r²SCAN_gap_without_the_coupling_eV": 2.13, "r²SCAN_gap_with_the_coupling_eV": 2.04, "valence_top_at": "zone-boundary point k = (1, 0, −0.5)", "conduction_bottom_at": "near k = (0.33, 0.5, 0)", "valence_spin_splitting_meV": 0, "valence_spin_splitting_coefficient_α_eV_Å": 0, "conduction_spin_splitting_meV": 0, "conduction_spin_splitting_coefficient_α_eV_Å": 0}, "structure": {"cell": {"a": 13.823, "b": 3.913, "c": 5.378, "beta": 108.65}, "sites": [["Ca", "4i", 0.3116, 0, 0.3098], ["Ce", "2a", 0, 0, 0], ["F", "4i", 0.091, 0, 0.4116], ["F", "4i", 0.1573, 0, 0.9489], ["F", "4i", 0.287, 0, 0.6965], ["F", "4i", 0.468, 0, 0.1962]], "relaxed_in": "r²SCAN", "starting_structure": "a calculated one from the Alexandria database"}, "ground_state": {"method": "r²SCAN", "program": "dft", "energy_above_hull_meV_per_atom": 28, "magnetic_order": "none"}, "notes_on_the_results": {"notes": ["Without the coupling, the conduction edge at the zone-boundary point k = (0.5, 0.5, 0) has three levels within 204 meV. With it, the second pair of levels there lies 124 meV higher than the first, and the third 316 meV higher. The closest fit to one threefold level has a split-off energy of 210 meV, with the reverse of the coupling's sign in p orbitals. That doesn't count as a value, since they may be unrelated f levels of Ce.", "Without the coupling, the valence edge isn't a threefold level that lies clear of the other bands, so it gets no split-off energy."]}, "run_times": {"this_property": ["r²SCAN+SOC single point with band energies (11 atoms, 72 k-points, with a search for the band edges over many further k-points): 8 s on 16 vCPUs (AMD EPYC)."]}}